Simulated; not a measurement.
{"formula": "LaV2Al20", "space_group": "Fd-3m", "property": "sound speeds, the Debye temperature, and rough estimates of the thermal conductivity", "method": {"name": "Christoffel's equation for sound, starting from the crystal as relaxed in rVV10", "program": "VASP 6.6.1", "run_in": "rVV10", "by_quantity": ["Debye temperature, longitudinal speed of sound, transverse speed of sound: rVV10, from the elastic constants"], "in_general": "The elastic constants, from strained cells in the ground state's own method, give the speeds and the Debye temperature. Cahill's model gives the conductivity of a glass, and Slack's formula a rough one for the crystal, with no scattering calculated and the anharmonicity guessed from Poisson's ratio. In our test on 51 measured crystals, with r²SCAN's elastic constants, Slack's was typically off by a factor of 2.6, either way. The ground state's own program gives the stresses. Our own scripts fit the elastic constants to them, and apply the published formulas."}, "values": {"longitudinal_sound_speed_of_a_polycrystal_in_km/s": 7.15, "shear_sound_speed_of_a_polycrystal_in_km/s": 4.28, "Debye_mean_of_the_sound_speeds_in_km/s": 4.73, "highest_sound_speed_in_any_direction_in_km/s": 7.25, "lowest_sound_speed_in_any_direction_in_km/s": 4.1, "acoustic_impedance_of_a_polycrystal_in_MRayl": 23.9, "Debye_temperature_from_the_elastic_constants_in_K": 549, "least_lattice_thermal_conductivity_at_300_K_by_Cahill's_model_in_W/(m_K)": 1.1, "lattice_thermal_conductivity_at_300_K_by_Slack's_formula_in_W/(m_K)": null}, "structure": {"origin_choice": 2, "cell": {"a": 14.591}, "sites": [["La", "8a", 0.125, 0.125, 0.125], ["V", "16d", 0.5, 0.5, 0.5], ["Al", "16c", 0, 0, 0], ["Al", "48f", 0.4872, 0.125, 0.125], ["Al", "96g", 0.0585, 0.0585, 0.3264]], "relaxed_in": "rVV10", "starting_structure": "a measured one from the Crystallography Open Database"}, "notes_on_the_results": {"notes": ["Sound, from the elastic constants by VASP's rVV10: in a polycrystal 7.15 km/s lengthwise and 4.28 in shear, from a bulk modulus of 89.1 GPa, a shear modulus of 61.1 GPa and a density of 3.34 g/cm³. Its acoustic impedance is 23.9 MRayl.", "The three waves' speeds in km/s are 7.01, 4.40 and 4.40 along a. Over all directions they range from 4.10 to 7.25.", "Debye temperature: 549 K, from a mean speed of 4.73 km/s, which is over the single crystal's directions and weights the slowest waves most.", "Cahill's model gives 1.10 W/(m K) at 300 K for the conductivity that its lattice would have as a glass, which is roughly the least that it could have.", "In rVV10 it is a metal, whose electrons carry and scatter heat, so Slack's estimate is left out."]}, "run_times": {"this_calculation": ["The learned potential PET-OMat, finite-difference Hessian to precondition DFT's relaxation, 2 runs (46 atoms): 12 s each on 4 vCPUs (Intel Xeon).", "VASP, rVV10 relaxation in a fixed cell for the elastic constants, 2 runs (46 atoms, 6×6×6 k-mesh, 3 steps): 33 to 36 min each on 32 vCPUs (AMD EPYC).", "Together these used 37 vCPU-hours."]}}